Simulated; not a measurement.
{"formula": "Ca4Mg[B4O6(OH)6](CO3)2", "space_group": "C2/m", "property": "Seebeck coefficient against doping and temperature", "of": {"carriers": "electrons"}, "method": {"name": "Boltzmann equation at a constant relaxation time, on HSE06's bands with spin–orbit coupling, as our own script fitted them to its levels and r²SCAN's", "program": "The DFT code and BoltzTraP2 26.3.1", "known_error": "In our only tests with gaps over 1 eV in r²SCAN, on three oxides and TiCoSb, whose gaps reach 2.2 eV, it fell short of all 14 measured coefficients, typically by a third. Our checks add no k-points between the lines that a note describes, so a value can occasionally be off by several times what they show, above all where many bands cross near an edge, as in a supercell."}, "notes": ["Each mass is that of one parabolic band with as many electrons and the same conductivity or Seebeck coefficient.", "While one sign of carrier conducts, the coefficient depends on how the relaxation time changes with energy, and not on its length. The second set of values has scattering in proportion to the density of states, which in doped crystals missed measurements by more, nearly always falling short, and sometimes had the wrong sign.", "The highest power factor is sought among the dopings of 10¹⁷ to 10²¹ per cm³ that give the coefficient the carriers' own sign, and leave the Fermi level within 0.5 eV of the gap.", "Doping only moves the Fermi level in the static crystal's bands, which is crude at 10²¹ per cm³. Phonon drag and polarons are left out, and whether the crystal can be so doped or so heated isn't calculated.", "The remaining notes are on the crystal's structure and ground state.", "The gap in r²SCAN+rVV10 is typically 20 to 30% too narrow, by our tests."], "caution": "Some of these results are doubtful; see the notes after them.", "structure": {"cell": {"a": 17.286, "b": 8.53, "c": 4.447, "beta": 101.37}, "sites": [["Ca", "8j", 0.1569, 0.2332, 0.1442], ["Mg", "2a", 0, 0, 0], ["H", "4i", 0.2181, 0, 0.6795], ["H", "8j", 0.0073, 0.3968, 0.2105], ["B", "4h", 0, 0.2288, 0.5], ["B", "4i", 0.099, 0, 0.6141], ["C", "4i", 0.3101, 0, 0.2546], ["O", "4i", 0.1025, 0, 0.303], ["O", "4i", 0.1803, 0, 0.8139], ["O", "4i", 0.3532, 0, 0.0503], ["O", "8j", 0.0455, 0.3271, 0.3255], ["O", "8j", 0.0569, 0.138, 0.7189], ["O", "8j", 0.2128, 0.3679, 0.6491]], "relaxed_in": "r²SCAN+rVV10", "starting_structure": "a measured one from the Crystallography Open Database"}, "values": {"net_doping_per_cm3": [1e+18, 1e+19, 1e+20, 1e+21], "seebeck_coefficient_microvolt_per_K": {"300 K": [-557, -361, -177, -32], "600 K": [-639, -441, -245, -60], "900 K": [-674, -476, -278, -80]}, "seebeck_coefficient_with_scattering_by_density_of_states_microvolt_per_K": {"300 K": [-489, -293, -117, -2], "600 K": [-585, -387, -195, -27], "900 K": [-633, -434, -238, -49]}, "seebeck_coefficient_by_axis_microvolt_per_K": {"best conducting": {"300 K": [-559, -363, -178, -48], "600 K": [-654, -456, -261, -81], "900 K": [-691, -492, -295, -98]}, "second": {"300 K": [-566, -370, -187, -11], "600 K": [-629, -431, -234, -30], "900 K": [-658, -459, -260, -50]}, "third": {"300 K": [-490, -292, -93, null], "600 K": [-558, -360, -161, -49], "900 K": [-618, -420, -225, -93]}}, "conductivity_over_relaxation_time_1e18_per_ohm_m_s": {"300 K": [0.017, 0.17, 1.5, 8.8], "600 K": [0.012, 0.12, 1.1, 7.2], "900 K": [0.0087, 0.087, 0.83, 5.7]}, "conductivity_over_relaxation_time_by_axis_1e18_per_ohm_m_s": {"best conducting": {"300 K": [0.024, 0.23, 2.2, 15], "600 K": [0.018, 0.18, 1.7, 13], "900 K": [0.014, 0.14, 1.4, 11]}, "second": {"300 K": [0.023, 0.23, 2.1, 11], "600 K": [0.016, 0.16, 1.5, 8.5], "900 K": [0.011, 0.11, 1.1, 6.3]}, "third": {"300 K": [0.0039, 0.037, 0.26, null], "600 K": [0.0015, 0.014, 0.12, 0.26], "900 K": [0.00077, 0.0076, 0.067, 0.29]}}, "fermi_level_above_the_conduction_band_bottom_eV": {"300 K": [-0.1, -0.04, 0.03, 0.17], "600 K": [-0.27, -0.15, -0.03, 0.15], "900 K": [-0.46, -0.29, -0.1, 0.12]}, "conductivity_mass_in_electron_masses": {"300 K": [1.7, 1.7, 1.9, 3.2], "600 K": [2.4, 2.4, 2.5, 3.9], "900 K": [3.2, 3.2, 3.4, 4.9]}, "seebeck_mass_in_electron_masses": {"300 K": [1.6, 1.6, 1.7, 1.1], "600 K": [1.5, 1.5, 1.5, 1.0], "900 K": [1.4, 1.4, 1.3, 0.93]}, "highest_power_factor_over_relaxation_time_1e10_W_per_m_K2_s": {"300 K": 4.8, "600 K": 7.5, "900 K": 7.8}, "doping_at_that_power_factor_per_cm3": {"300 K": 1e+20, "600 K": 2e+20, "900 K": 3e+20}, "seebeck_coefficient_at_that_power_factor_microvolt_per_K": {"300 K": -156, "600 K": -182, "900 K": -193}, "gap_of_these_bands_eV": 6.73}, "ground_state": {"method": "r²SCAN+rVV10", "program": "dft", "energy_above_hull_meV_per_atom": 32, "magnetic_order": "none"}, "notes_on_the_results": {"notes": ["The bands are r²SCAN's, corrected by a fit to HSE06's own levels at 36 k-points. Near the edges the fit misses a point that is left out of it by about 4 meV, on average.", "The bands have a gap of 6.73 eV, against a gap of 5.48 eV in r²SCAN with spin–orbit coupling.", "Within 0.3 eV of their bottom, the conduction bands have minima at Γ (one valley).", "The sums count the calculated bands' states within 1.2 eV of the band edges, with BoltzTraP2's limit on the Fermi function's argument (fd._FD_XMAX) set to 60. For the second set, our script finds the mean squared velocity at each energy in bins of 0.005 meV, on up to eight randomly shifted k-meshes.", "BoltzTraP2 interpolated the bands from 263 k-points that symmetry leaves distinct, and misses further points near the edges by about 1 meV. The crystal's lattice planes lie up to 8.5 Å apart, so each k-point near a band edge was put on a line of 12 across the zone, at right angles to those planes. As a check, the sums were repeated with lines of half as many, and with a Fourier series that is smoother from one line to the next, each time with other random shifts. That changes the given tables of Seebeck coefficients and conductivities by 1% or less, with a coefficient's size taken as at least 86 μV/K and at most 500. The values along an axis are null wherever it conducts under 2% as well as the best, since the fit's errors of a few meV can exceed the bands' own dispersion along it.", "The values without an axis are for grains of all orientations side by side. In so low a symmetry the axes are the conductivity's principal ones, which are found anew at each doping and temperature. It can conduct under 5% as well along the third as it does at best, so the coefficient there is of little use."]}, "run_times": {"this_property": ["r²SCAN single point (35 atoms, 32 k-points): 20 s on 4 vCPUs (AMD EPYC).", "r²SCAN single point (35 atoms, 135 k-points): 13 s on 16 vCPUs (AMD EPYC).", "r²SCAN single point with band energies, 3 runs (35 atoms, 32 k-points): from 8 s (bands at 10 k-points) to 14 s (bands at 79 k-points) on 16 vCPUs (AMD EPYC), summing to 33 s.", "r²SCAN+SOC single point with band energies, 4 runs (35 atoms, 32 k-points): from 16 s (bands at 6 k-points) to 54 s (bands at 62 k-points) on 16 vCPUs (AMD EPYC), summing to 2.1 min.", "Gaussian-process model of a hybrid's correction to the bands, 3 runs: 2 s each on 4 vCPUs (AMD EPYC), summing to 6 s.", "HSE06+SOC single point with band energies, 3 runs (35 atoms, 12 k-points, light settings): from 59 s (bands at 9 k-points) to 2.5 min (bands at 12 k-points) on 32 vCPUs, summing to 4.7 min.", "r²SCAN+SOC single point with band energies, 3 runs (35 atoms, 32 k-points): from 92 s to 3.9 min (both of those: bands at 65 k-points) on 16 vCPUs (Intel Xeon), summing to 8.6 min.", "BoltzTraP2, band interpolation and Boltzmann transport, 3 runs (35 atoms, 16 bands): from 21 s (132 irreducible k-points) to 26 s (263 irreducible k-points) on 4 vCPUs (AMD EPYC), summing to 70 s.", "BoltzTraP2, band interpolation and search for valleys (35 atoms, 16 bands, 75 irreducible k-points): 2 s on 4 vCPUs (AMD EPYC).", "Together these used 5.6 vCPU-hours."]}}